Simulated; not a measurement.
{"formula": "C16H11N3O2", "space_group": "P-1", "property": "relaxed structure and formation energy", "method": {"name": "r²SCAN+rVV10", "program": "dft", "known_error": "On molecular and organic crystals with hydrogen in our tests, none with a Hubbard U, it put 14 formation energies 0.1 eV per atom below their measured enthalpies, and made volumes 5% too small, on average. Its competing phases and elements may have used any of our builds. Put on one zero, their energies agreed within 0.13 meV per atom in nine of ten, but about one magnetic run in fifty ended in another state."}, "notes": ["The hull is built from a list of measured and predicted phases of these elements, in the same method. Most of those were relaxed by a learned potential and then loosely by DFT, which in a few left the potential's cell as it was.", "The formation energy leaves out zero-point energy, which matters with so much hydrogen.", "The cohesive energy is relative to free atoms, and not to free molecules.", "An organic compound can lie far above the hull and still keep, since its bonds change only over high barriers.", "The groups are judged by their atoms' distances, and leave out bonds to metals.", "A label such as C1 counts that element's sites, in the structure's order.", "The formation energy is relative to graphite, H₂ molecules, O₂ molecules and N₂ molecules.", "Our list of phases has no other structure of this formula, so none was compared."], "caution": "Some of these results are doubtful; see the notes after them.", "values": {"formation_energy_eV_per_atom": -0.034, "energy_above_hull_meV_per_atom": 285, "cohesive_energy_eV_per_atom": 5.32, "band_gap_eV": 1.1, "gap_is_direct": false, "least_direct_gap_eV": 1.18, "density_g_per_cm3": 1.5, "volume_Å3_per_atom": 9.57, "magnetic_order": "none", "covalent_groups_of_non_metals_per_formula_unit": {"C16H11N3O2": 1}, "dimensions_of_bonding": 0, "is_polar": false, "nearest_neighbours_Å": {"C–H": 1.08, "C–O": 1.21, "N–N": 1.26, "C–C": 1.33, "C–N": 1.4}, "neighbours": {"C1, C4, C5, C8, C9, C10, C11, C12, C14, C15 and C16": "1 H at 1.08 to 1.09 Å and 2 C at 1.33 to 1.49 Å (C–C–C 109 to 121°)", "C2 and C7": "1 O at 1.21 Å, 1 N at 1.41 Å and 1 C at 1.49 Å", "C3, C6 and C13": "2 C at 1.39 to 1.40 Å and 1 N at 1.40 to 1.42 Å", "H1, H2, H3, H4, H5, H6, H7, H8, H9, H10 and H11": "1 C at 1.08 to 1.09 Å", "O1 and O2": "1 C at 1.21 Å", "N1": "3 C (2 at 1.41 and 1 at 1.42 Å)", "N2 and N3": "1 N at 1.26 Å and 1 C at 1.40 to 1.41 Å (N–N–C 114 to 115°)"}, "lowest_mixture_of_other_formulas": [{"formula": "C", "share_of_atoms": 0.484}, {"formula": "NH3·H2O", "space_group": "Pbca", "share_of_atoms": 0.219, "formation_energy_eV_per_atom": -0.675}, {"formula": "NH4CH2O2N", "space_group": "Ibam", "share_of_atoms": 0.172, "formation_energy_eV_per_atom": -0.731, "structure_is_from": "the Materials Project"}, {"formula": "NH3", "space_group": "P2_13", "share_of_atoms": 0.125, "formation_energy_eV_per_atom": -0.365, "structure_is_from": "the Materials Project"}], "energy_above_that_mixture_meV_per_atom": 285}, "structure": {"cell": {"a": 3.71, "b": 10.851, "c": 15.606, "alpha": 77.89, "beta": 85.62, "gamma": 88.96}, "sites": [["C", "2i", 0.0099, 0.1138, 0.3639], ["C", "2i", 0.0351, 0.1484, 0.0785], ["C", "2i", 0.0464, 0.2343, 0.2157], ["C", "2i", 0.0452, 0.8769, 0.7241], ["C", "2i", 0.0981, 0.8026, 0.0099], ["C", "2i", 0.1478, 0.2161, 0.3921], ["C", "2i", 0.1574, 0.6484, 0.9289], ["C", "2i", 0.1928, 0.3357, 0.2433], ["C", "2i", 0.2062, 0.6838, 0.0145], ["C", "2i", 0.2253, 0.3909, 0.6341], ["C", "2i", 0.2412, 0.3268, 0.3312], ["C", "2i", 0.2768, 0.3824, 0.7224], ["C", "2i", 0.3053, 0.2872, 0.596], ["C", "2i", 0.4188, 0.2727, 0.7712], ["C", "2i", 0.455, 0.1778, 0.6448], ["C", "2i", 0.4873, 0.8289, 0.2679], ["H", "2i", 0.061, 0.9718, 0.588], ["H", "2i", 0.0945, 0.8609, 0.0583], ["H", "2i", 0.117, 0.4753, 0.5938], ["H", "2i", 0.1617, 0.9547, 0.7457], ["H", "2i", 0.2085, 0.4613, 0.7532], ["H", "2i", 0.2725, 0.4201, 0.1959], ["H", "2i", 0.3157, 0.6171, 0.0676], ["H", "2i", 0.3582, 0.404, 0.3536], ["H", "2i", 0.3657, 0.9121, 0.2298], ["H", "2i", 0.4619, 0.2666, 0.8399], ["H", "2i", 0.4688, 0.8991, 0.3874], ["O", "2i", 0.1723, 0.047, 0.1052], ["O", "2i", 0.2297, 0.5486, 0.9085], ["N", "2i", 0.0136, 0.7547, 0.8743], ["N", "2i", 0.197, 0.1998, 0.4824], ["N", "2i", 0.2335, 0.3016, 0.5074]], "relaxed_in": "r²SCAN+rVV10", "before_relaxation": {"source": "a measured one from the Crystallography Open Database", "space_group": "P-1", "cell": {"a": 3.857, "b": 10.919, "c": 15.784, "alpha": 78.3, "beta": 87.3, "gamma": 88.81}, "sites": [["C", "2i", 0.0096, 0.1159, 0.3631], ["C", "2i", 0.0284, 0.148, 0.0802], ["C", "2i", 0.0458, 0.2331, 0.2171], ["C", "2i", 0.0493, 0.875, 0.7239], ["C", "2i", 0.1022, 0.8016, 0.0074], ["C", "2i", 0.153, 0.2152, 0.3913], ["C", "2i", 0.1609, 0.65, 0.9265], ["C", "2i", 0.1985, 0.3314, 0.2447], ["C", "2i", 0.2072, 0.6853, 0.0116], ["C", "2i", 0.2175, 0.3888, 0.6331], ["C", "2i", 0.2492, 0.3231, 0.3316], ["C", "2i", 0.2678, 0.3817, 0.7204], ["C", "2i", 0.3041, 0.2871, 0.5957], ["C", "2i", 0.4132, 0.2746, 0.7687], ["C", "2i", 0.4561, 0.1801, 0.6443], ["C", "2i", 0.4889, 0.8253, 0.2693], ["H", "2i", 0.0471, 0.957, 0.5974], ["H", "2i", 0.1085, 0.8454, 0.052], ["H", "2i", 0.1262, 0.4613, 0.5998], ["H", "2i", 0.1515, 0.9406, 0.7426], ["H", "2i", 0.2043, 0.4486, 0.7463], ["H", "2i", 0.2662, 0.4027, 0.2048], ["H", "2i", 0.2962, 0.6333, 0.06], ["H", "2i", 0.3477, 0.3894, 0.3504], ["H", "2i", 0.3861, 0.896, 0.2366], ["H", "2i", 0.4454, 0.2696, 0.8273], ["H", "2i", 0.4801, 0.887, 0.3814], ["O", "2i", 0.1582, 0.0471, 0.1068], ["O", "2i", 0.2299, 0.5515, 0.9059], ["N", "2i", 0.0181, 0.7559, 0.873], ["N", "2i", 0.2043, 0.1993, 0.4822], ["N", "2i", 0.236, 0.3009, 0.5062]]}}, "measured": ["Measured at 200 K: a = 3.857 Å, b = 10.919 Å, c = 15.784 Å, α = 78.30°, β = 87.30° and γ = 88.81° (Rusu et al., Acta Crystallographica E, 2011; COD 2231762). The relaxed volume is 5.8% smaller. In the measured cell, the relaxed fractional coordinates put every atom but H within 0.06 Å of its measured place, and every H within 0.22 Å. A measured place of H is often rough, above all where it was found with X-rays, which hardly see H and put it too near the atom that it is bonded to."], "notes_on_the_results": {"notes": ["DFT reaches this structure both by itself and after a learned potential has taken the relaxation's first steps. No distortion of lower symmetry was looked for, except any that an order of spins or orbitals brings, so the crystal may be unstable against one.", "Its volume ends 6% smaller than in the measured structure from which it began. The calculation leaves out thermal and zero-point expansion.", "The strongest bonds, judged by their lengths, form separate C₁₆H₁₁O₂N₃ groups, and the shortest contact between those is H–H at 2.31 Å. Between atoms other than H it is C–O at 3.00 Å.", "No moments survive from a start with parallel spins.", "The band gap is indirect, from Γ to the zone-boundary point k = (0.5, 0.5, 0). The least direct gap lies at Γ. Here k is in the reciprocal axes of the conventional cell.", "In our tests on crystals of molecules, so narrow a gap in r²SCAN+rVV10 was typically 25 to 40% narrower than HSE06's, which may itself be too narrow."]}, "run_times": {"relaxation_and_ground_state": ["The learned potential PET-MAD, first guess at the structure, which DFT may not use (64 atoms): 37 s on 4 vCPUs (Intel Xeon).", "r²SCAN+rVV10 single point, 2 runs (64 atoms, 16 k-points, spin-polarised): 12 to 13 s each on 16 vCPUs (AMD EPYC).", "r²SCAN+rVV10 relaxation, 5 runs (64 atoms): from 12 s (12 k-points, 6 steps) to 42 s (32 k-points, 13 steps) on 16 vCPUs (AMD EPYC), summing to 96 s.", "r²SCAN+rVV10 single point with band energies, 2 runs (64 atoms, 20 k-points): 10 s (bands at 45 k-points) and 15 s (bands at 71 k-points) on 16 vCPUs (AMD EPYC).", "Together these used 41 vCPU-minutes."]}}